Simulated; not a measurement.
{"material": "amorphous SiO₂/largely crystalline HfO₂ with an oxide layer of 75% Pr and 25% Ba", "family": "dipole layers between amorphous silica and largely crystalline hafnia", "design": {"dopant": "Ba", "codopant": "Pr", "share": 75}, "added_cations_1e14_per_cm2": {"Ba": 1.81, "Pr": 5.44}, "method": "Learned potentials made this structure. NEP89 quenched the two films, and PET-MAD relaxed them, and then, with every mass set to 25 u, melted the middle of the stack at 5000 K, held it at 3200 K for 4.5 ps, cooled it to 1400 K in 9 ps and then to 100 K, and relaxed it. r²SCAN in our DFT code at 500 eV (PAW, Γ point, dipole correction) then relaxed it for up to 12 steps, towards 0.12 eV/Å. Atoms tagged 0 stayed where the potentials put them, and those tagged 2 moved as one body. The undoped stacks' and crystalline oxides' values were calculated beforehand in our DFT code, with the same PAW files. A threshold shift is the vacuum step of a blank, which is the same stack with a layer of HfO₂, less this stack's. The learned potential is poor for open 4f shells, so it melted La in place of Pr, and only the DFT relaxation tells the two apart. There Pr is trivalent, with its 4f electrons held in the core, so their levels are left out of the gap.", "check_against_measurements": "This method missed its check: for six elements, differences between mean shifts were 0.32 V off, where 0.25 was allowed and predicting no change gives 0.44. That supports a large change's direction, and not its size. The other quantities are unchecked. No measured shift was compared for Ba. No measured shift was compared for Pr.", "limits": "There is no silicon channel, gate metal or fixed charge, and the layer was put at the interface by hand. The potentials have no explicit long-range electrostatics. PET-MAD's energies favour large dipoles more than r²SCAN's do, so it probably exaggerates differences between layers. The slab's free faces can set its gap. The melt's height is fixed by an assumed volume for each oxide, which the added thickness mostly repeats.", "note": "This is one small glass. Its step scatters from glass to glass by 0.6 to 1.2 V, depending on the layer, so only the mean of many is a prediction. A state's shares are as our DFT code divides it among the atoms, and another division would give other shares.", "caution": "Some of these results are doubtful; see the notes after them.", "zero_of_the_shifts": "The blank only adds HfO₂ to HfO₂, which should shift nothing, yet its vacuum step lies 0.26 ± 0.05 V from that of the stack with no layer, for an unknown cause. So the zero of these shifts is unsure by about that much, and those from the blank were mostly more negative than the measured ones.", "threshold_shift_of_all_cells_V": {"mean": -0.905, "standard_error": 0.081, "cells": 128, "mean_from_the_stack_with_no_layer": -0.641}, "r2SCAN": {"vacuum_step_hafnia_less_silica_eV": 0.227, "slab_gap_eV": 3.76, "highest_filled_state_shares": {"O": 0.95, "Si": 0.0, "Hf": 0.04, "Ba": 0.0, "Pr": 0.01}, "lowest_empty_state_shares": {"O": 0.66, "Si": 0.25, "Hf": 0.01, "Ba": 0.05, "Pr": 0.03}, "threshold_shift_V": -1.835, "largest_force_left_eV_per_angstrom": 0.074, "dopants": {"Ba": {"effective_coordination_number": 4.15, "oxygen_bond_angstrom": 2.633, "share_of_its_oxygens_on_Si": 0.6, "share_of_its_oxygens_on_Hf": 0.3}, "Pr": {"effective_coordination_number": 5.54, "oxygen_bond_angstrom": 2.43, "share_of_its_oxygens_on_Si": 0.15, "share_of_its_oxygens_on_Hf": 0.81}}, "Si_O_Si_bridges": 47, "oxygens_on_one_Si": 3, "O_O_bonds": 0}, "structure_from_the_learned_potentials": {"cell_angstrom": [10.5, 10.5, 30.0], "elements": "O O O Si O Si O Si O O O Si Si O Si O Si O O Si O O O Si Si O O O Si Si O Si O Si O Si O Si O Si O O Si O Si O O O O Si O O O O O O O O O O Si O Si O Si O O O O O Si O Hf Hf O Hf O O O O O O Hf O Hf Hf O Hf O Hf O O O O O Hf Hf Hf O O Hf O Hf O O O O Hf Hf O O O Hf O O O Hf O O Hf O O O Hf O O O O O O Hf O Hf O O O Hf O O Hf O O Hf O O O O Ba O O Pr Pr Pr O Pr Ba Pr O O O Pr O O", "tags": "1110100110100011111010010000001110010101011001001011010100111100100011102221121221221211112211121112121211212121221211222122212121112122121212211111111111111111111", "positions_angstrom": [[2.674, 5.782, 10.183], [4.091, 1.928, 12.114], [4.432, 0.346, 10.025], [3.048, 6.274, 8.701], [8.024, 6.655, 14.408], [3.704, 4.766, 6.235], [3.866, 1.414, 7.746], [4.39, 0.365, 11.63], [2.456, 7.071, 16.766], [5.513, 8.206, 5.621], [5.891, 6.05, 10.17], [8.765, 9.824, 6.553], [5.03, 0.634, 8.563], [2.208, 0.648, 5.797], [2.15, 8.825, 11.718], [5.205, 8.057, 16.773], [5.659, 7.34, 9.24], [8.223, 8.801, 11.988], [8.569, 1.609, 10.064], [8.962, 6.721, 6.745], [3.366, 4.613, 12.358], [8.94, 5.704, 8.024], [10.147, 10.12, 5.709], [2.229, 5.876, 11.89], [7.987, 1.631, 8.54], [7.657, 6.452, 5.774], [0.04, 3.918, 9.182], [5.44, 9.821, 7.671], [5.764, 9.775, 6.064], [8.961, 4.293, 8.821], [6.281, 8.532, 10.172], [6.593, 8.76, 11.767], [9.938, 9.16, 10.02], [3.611, 1.467, 6.145], [2.461, 5.691, 5.632], [6.744, 6.252, 13.522], [8.666, 0.412, 7.743], [9.968, 1.433, 10.836], [1.766, 6.825, 7.879], [0.788, 9.853, 9.367], [6.324, 6.992, 7.818], [7.945, 4.353, 10.076], [3.852, 3.415, 11.347], [6.371, 1.542, 8.613], [6.106, 6.777, 6.213], [9.741, 0.4, 12.057], [8.414, 3.063, 7.891], [5.112, 5.533, 5.809], [3.079, 10.082, 12.26], [1.471, 6.856, 6.27], [5.67, 5.463, 14.383], [2.0, 9.121, 10.138], [4.819, 0.511, 5.469], [0.779, 5.118, 11.434], [8.879, 8.308, 7.15], [5.371, 3.687, 10.818], [3.632, 4.993, 7.856], [3.628, 3.132, 5.823], [2.924, 7.452, 11.982], [0.632, 0.908, 9.827], [9.703, 9.322, 11.634], [6.088, 7.574, 12.744], [1.202, 9.896, 6.215], [1.726, 8.403, 5.736], [6.591, 4.796, 10.85], [1.096, 9.805, 7.82], [4.09, 7.516, 8.899], [7.354, 10.024, 5.737], [7.195, 5.187, 12.31], [2.486, 3.172, 10.432], [0.951, 3.795, 10.527], [10.402, 6.494, 6.003], [4.098, 9.37, 24.097], [9.354, 9.365, 24.109], [5.244, 0.617, 24.531], [2.94, 9.247, 20.339], [10.216, 0.762, 17.368], [0.318, 2.365, 22.713], [8.652, 7.419, 19.49], [5.57, 5.869, 22.712], [5.24, 4.12, 24.526], [1.574, 9.396, 18.718], [4.094, 5.866, 24.096], [8.1, 2.365, 22.526], [2.955, 3.439, 17.352], [1.435, 0.617, 22.995], [7.648, 2.103, 18.365], [9.42, 3.381, 17.725], [5.766, 10.146, 12.146], [7.384, 5.891, 20.125], [0.321, 9.367, 22.714], [8.095, 5.868, 22.526], [1.824, 0.521, 20.859], [9.86, 2.263, 19.782], [1.888, 4.009, 20.942], [1.43, 7.616, 22.991], [4.384, 6.641, 17.907], [0.652, 0.875, 19.184], [6.671, 7.723, 20.916], [2.804, 0.622, 24.47], [0.051, 8.022, 19.333], [10.497, 7.611, 24.524], [2.283, 5.811, 20.361], [5.24, 7.617, 24.528], [6.249, 0.926, 16.189], [7.024, 0.711, 20.821], [8.058, 0.617, 24.488], [0.911, 5.723, 17.224], [4.095, 2.366, 24.099], [3.694, 7.412, 19.718], [2.843, 5.863, 22.508], [1.601, 6.075, 13.44], [1.432, 4.115, 22.992], [2.849, 9.378, 22.509], [10.302, 7.629, 17.338], [5.575, 9.37, 22.718], [7.943, 2.524, 20.299], [6.667, 4.054, 20.901], [2.801, 4.118, 24.465], [9.352, 2.362, 24.109], [0.315, 5.864, 22.709], [6.279, 6.12, 18.514], [8.055, 7.618, 24.482], [6.686, 4.118, 23.008], [10.497, 4.114, 24.527], [3.044, 5.074, 18.684], [2.848, 2.365, 22.508], [2.567, 10.328, 15.575], [2.801, 7.619, 24.46], [9.707, 9.818, 19.952], [7.736, 9.358, 20.215], [8.523, 4.454, 19.215], [9.35, 5.863, 24.108], [7.413, 9.656, 18.256], [8.054, 4.116, 24.482], [8.104, 9.375, 22.527], [8.095, 0.586, 16.863], [0.002, 0.614, 24.529], [1.413, 7.735, 20.908], [6.69, 0.618, 23.012], [4.743, 2.816, 18.334], [5.574, 2.367, 22.718], [6.685, 7.618, 23.009], [3.858, 2.371, 15.883], [9.545, 5.156, 16.62], [8.737, 9.485, 15.817], [1.936, 4.548, 15.771], [2.247, 1.86, 14.189], [4.447, 5.005, 16.666], [4.3, 10.403, 19.59], [6.08, 3.293, 16.481], [4.332, 0.076, 17.09], [7.728, 7.592, 16.772], [8.571, 2.567, 16.055], [3.821, 2.164, 20.331], [9.859, 4.894, 13.936], [0.669, 9.357, 16.135], [0.873, 3.69, 17.832], [0.598, 8.774, 12.356], [2.374, 1.692, 18.419], [3.475, 6.144, 14.797], [0.644, 6.054, 19.227], [0.095, 2.756, 11.52]]}, "structure_after_r2SCAN": {"cell_angstrom": [10.5, 10.5, 30.0], "elements": "O O O Si O Si O Si O O O Si Si O Si O Si O O Si O O O Si Si O O O Si Si O Si O Si O Si O Si O Si O O Si O Si O O O O Si O O O O O O O O O O Si O Si O Si O O O O O Si O Hf Hf O Hf O O O O O O Hf O Hf Hf O Hf O Hf O O O O O Hf Hf Hf O O Hf O Hf O O O O Hf Hf O O O Hf O O O Hf O O Hf O O O Hf O O O O O O Hf O Hf O O O Hf O O Hf O O Hf O O O O Ba O O Pr Pr Pr O Pr Ba Pr O O O Pr O O", "tags": "1110100110100011111010010000001110010101011001001011010100111100100011102221121221221211112211121112121211212121221211222122212121112122121212211111111111111111111", "positions_angstrom": [[2.665, 5.775, 10.171], [4.077, 1.89, 12.106], [4.435, 0.324, 10.014], [3.048, 6.274, 8.701], [7.906, 6.528, 14.482], [3.704, 4.766, 6.235], [3.866, 1.414, 7.746], [4.388, 0.334, 11.625], [2.326, 6.969, 16.684], [5.513, 8.206, 5.621], [5.865, 6.002, 10.14], [8.765, 9.824, 6.553], [5.03, 0.634, 8.563], [2.208, 0.648, 5.797], [2.148, 8.778, 11.711], [5.04, 7.929, 16.718], [5.655, 7.317, 9.251], [8.222, 8.763, 11.982], [8.571, 1.592, 10.059], [8.962, 6.721, 6.745], [3.309, 4.578, 12.354], [8.94, 5.704, 8.024], [10.147, 10.12, 5.709], [2.186, 5.847, 11.893], [7.987, 1.631, 8.54], [7.657, 6.452, 5.774], [0.04, 3.918, 9.182], [5.44, 9.821, 7.671], [5.764, 9.775, 6.064], [8.961, 4.293, 8.821], [6.289, 8.497, 10.178], [6.59, 8.727, 11.78], [9.926, 9.139, 10.002], [3.611, 1.467, 6.145], [2.461, 5.691, 5.632], [6.666, 6.183, 13.521], [8.666, 0.412, 7.743], [9.967, 1.403, 10.837], [1.766, 6.825, 7.879], [0.79, 9.82, 9.373], [6.324, 6.992, 7.818], [7.928, 4.337, 10.058], [3.833, 3.386, 11.361], [6.371, 1.542, 8.613], [6.106, 6.777, 6.213], [9.724, 0.366, 12.047], [8.414, 3.063, 7.891], [5.112, 5.533, 5.809], [3.077, 10.041, 12.227], [1.471, 6.856, 6.27], [5.526, 5.376, 14.244], [1.997, 9.066, 10.123], [4.819, 0.511, 5.469], [0.753, 5.108, 11.385], [8.879, 8.308, 7.15], [5.358, 3.662, 10.847], [3.632, 4.993, 7.856], [3.628, 3.132, 5.823], [2.911, 7.406, 11.989], [0.635, 0.875, 9.833], [9.697, 9.285, 11.624], [6.083, 7.543, 12.743], [1.202, 9.896, 6.215], [1.726, 8.403, 5.736], [6.579, 4.771, 10.852], [1.096, 9.805, 7.82], [4.09, 7.516, 8.899], [7.354, 10.024, 5.737], [7.204, 5.177, 12.29], [2.481, 3.146, 10.42], [0.948, 3.772, 10.524], [10.402, 6.494, 6.003], [4.027, 9.178, 24.039], [9.284, 9.173, 24.051], [5.174, 0.425, 24.473], [2.847, 9.03, 20.278], [10.102, 0.682, 17.365], [0.247, 2.173, 22.655], [8.543, 7.241, 19.423], [5.499, 5.677, 22.654], [5.17, 3.928, 24.468], [1.454, 9.214, 18.663], [4.023, 5.674, 24.039], [8.03, 2.173, 22.468], [2.857, 3.244, 17.35], [1.365, 0.425, 22.937], [7.535, 1.929, 18.314], [9.325, 3.203, 17.665], [5.765, 10.12, 12.141], [7.283, 5.703, 20.07], [0.25, 9.175, 22.656], [8.025, 5.676, 22.468], [1.762, 0.323, 20.806], [9.76, 2.094, 19.771], [1.894, 3.805, 20.841], [1.36, 7.424, 22.933], [4.32, 6.474, 17.848], [0.549, 0.721, 19.182], [6.585, 7.541, 20.857], [2.734, 0.43, 24.412], [-0.062, 7.828, 19.313], [10.427, 7.419, 24.466], [2.178, 5.625, 20.287], [5.169, 7.425, 24.47], [6.148, 0.721, 16.139], [6.912, 0.529, 20.756], [7.988, 0.425, 24.43], [0.872, 5.555, 17.222], [4.024, 2.174, 24.041], [3.616, 7.191, 19.686], [2.772, 5.671, 22.45], [1.513, 6.044, 13.41], [1.361, 3.923, 22.934], [2.778, 9.186, 22.451], [10.204, 7.427, 17.322], [5.505, 9.178, 22.66], [7.842, 2.356, 20.251], [6.574, 3.88, 20.85], [2.73, 3.926, 24.407], [9.282, 2.17, 24.051], [0.245, 5.672, 22.651], [6.22, 5.976, 18.43], [7.984, 7.426, 24.424], [6.615, 3.926, 22.95], [10.426, 3.922, 24.469], [2.769, 5.034, 18.468], [2.777, 2.173, 22.45], [2.486, 10.159, 15.442], [2.73, 7.427, 24.402], [9.611, 9.645, 19.903], [7.633, 9.186, 20.156], [8.424, 4.268, 19.172], [9.279, 5.671, 24.05], [7.341, 9.468, 18.184], [7.984, 3.924, 24.424], [8.034, 9.183, 22.469], [7.995, 0.41, 16.794], [-0.069, 0.422, 24.471], [1.324, 7.552, 20.852], [6.619, 0.426, 22.954], [4.599, 2.835, 18.431], [5.504, 2.175, 22.66], [6.614, 7.426, 22.951], [3.802, 2.185, 15.908], [9.465, 4.991, 16.611], [8.735, 9.348, 15.779], [1.847, 4.379, 15.71], [2.203, 1.722, 14.178], [4.384, 4.858, 16.617], [4.203, 10.15, 19.481], [5.971, 3.073, 16.556], [4.233, -0.199, 16.986], [7.75, 7.408, 16.802], [8.424, 2.425, 16.0], [3.746, 1.87, 20.308], [9.806, 4.794, 13.97], [0.607, 9.257, 16.268], [0.773, 3.471, 17.766], [0.595, 8.742, 12.322], [2.298, 1.484, 18.381], [3.369, 6.005, 14.8], [0.492, 5.859, 19.224], [0.091, 2.73, 11.51]]}, "notes_on_the_results": {"known_limit": "Where our DFT code holds a lanthanide's 4f shell in the core, it uses pslibrary's PAW files with an added f projector. That projector was set by agreement with VASP, so a repeat in VASP isn't wholly independent. "}, "run_times": ["melt and quench of 2 cells with the learned potential PET-MAD, 64 runs (163 atoms): 4,009 to 5,451 s each on 4 vCPUs (AMD EPYC).", "r²SCAN relaxation in our DFT code, 128 runs (163 atoms): 138 to 1,197 s each on 16 vCPUs (AMD EPYC, Intel Xeon).", "HSE06 single point in our DFT code, 4 runs (163 atoms): 580 to 788 s each on 16 vCPUs (AMD EPYC)."]}